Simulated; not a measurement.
{"formula": "YSc3Rh", "space_group": "Pmmn", "property": "plasma frequency and Fermi velocity", "method": {"name": "r²SCAN", "program": "The DFT code and BoltzTraP2 26.3.1", "known_error": "In our tests on 28 metals, its plasma frequencies missed the measured ones by 13% in the median and were mostly too high, most of all in the magnets Fe and FeSn, at 1.7 and 2.6 times the measured."}, "notes": ["BoltzTraP2 interpolated the bands from 1040 irreducible k-points. The sums over the Fermi surface are at 300 K, without spin–orbit coupling. The plasma frequency is Drude's, unscreened. All electrons are taken to have one mean free path λ, which isn't calculated. Correlations that make electrons heavier are left out."], "values": {"plasma_frequency_eV": 2.58, "rms_fermi_velocity_1e5_m_per_s": 2.51, "resistivity_times_mean_free_path_1e-16_ohm_m2": 19.4, "lowest_plasma_frequency_eV": 1.8, "highest_plasma_frequency_eV": 3.42, "resistivity_times_mean_free_path_along_best_axis_1e-16_ohm_m2": 11.4, "resistivity_times_mean_free_path_along_worst_axis_1e-16_ohm_m2": 38.3}, "structure": {"origin_choice": 2, "cell": {"a": 4.98, "b": 7.542, "c": 6.251}, "sites": [["Y", "2a", 0.25, 0.25, 0.2012], ["Sc", "2b", 0.25, 0.75, 0.0976], ["Sc", "4e", 0.25, 0.0517, 0.6804], ["Rh", "2b", 0.25, 0.75, 0.5086]], "relaxed_in": "r²SCAN", "starting_structure": "a calculated one from the Alexandria database"}, "ground_state": {"method": "r²SCAN", "program": "dft", "energy_above_hull_meV_per_atom": 105, "magnetic_order": "none"}, "notes_on_the_results": {"notes": ["The plasma frequency is 3.42 eV along a, 2.26 along c and 1.80 along b, with a root mean square of 2.58. On their own k-mesh, these sums have 0.95 states per eV and atom at the Fermi level.", "The resistivity times λ is 11.4 × 10⁻¹⁶ Ω m² along a, 24.5 along c and 38.3 along b, with a harmonic mean of 19.4."]}, "run_times": {"this_property": ["r²SCAN single point with band energies, 7 runs (10 atoms, 200 k-points): from 7 s (bands at 63 k-points) to 31 s (bands at 1,040 k-points) on 16 vCPUs, summing to 1.9 min.", "BoltzTraP2, band interpolation and Boltzmann transport, 4 runs (10 atoms, 8 bands): from 4 s (63 irreducible k-points) to 11 s (1,040 irreducible k-points) on 4 vCPUs (AMD EPYC), summing to 25 s.", "Together these used 33 vCPU-minutes."]}}